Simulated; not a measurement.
{"formula": "Tm2ZnS4", "space_group": "Pnma", "property": "surface energy and band edges", "of": {"face": "(0 0 1)", "termination": "Zn, with half a plane of S at 1.03 Å, S at 1.18 Å and 4 Tm at 2.58 Å beneath it as cut"}, "method": {"name": "r²SCAN on a slab, with HSE06 for the band edges that are marked so", "program": "our DFT code", "known_error": "In our tests on ten faces, ionisation energies were on average 0.4 eV off in HSE06 and 0.8 in r²SCAN, and up to 1.1 and 1.7 too low (MgO), and seven faces' affinities 0.3 and 0.4 eV off on average, and up to 0.9 and 1.2; the surface energy is untested."}, "notes": ["The band edges are the crystal's own, and leave out the face's states in the gap.", "The cut isn't flat, but goes round some atoms.", "The cut breaks 5.8 Tm–S (2.68 to 2.72 Å) and 3.9 Zn–S (2.28 Å) bonds per nm², for the two new faces together.", "The band edges leave out the 4f levels of Tm, which may really lie in the gap and set the ionisation energy or the affinity.", "The slab is bare and stoichiometric. A learned potential (PET-OMat) chose its cut and starting positions, from which r²SCAN relaxed it, with its middle held. A reconstruction may have been missed.", "The remaining notes are on the crystal's structure and ground state.", "Tm is calculated as trivalent, with its 4f electrons held in the core, so their moment and levels are left out. Its PAW file is pslibrary's, regenerated with an added f projector that was set by agreement with VASP.", "Tm's empty 4f level may really lie below the conduction band, and narrow the gap.", "The gap in r²SCAN is usually too narrow, unless a real 4f level lies inside it."], "caution": "The crystal's structure or ground state is in some doubt; see the notes after the results.", "values": {"surface_energy_J_per_m2": 0.79, "ionisation_energy_eV": 6.33, "electron_affinity_eV": 3.55, "ionisation_energy_hse06_eV": 6.67, "electron_affinity_hse06_eV": 3.3, "gap_at_face_eV": 2.59, "filled_surface_states_above_valence_top_eV": 0.19, "tensile_surface_stress_averaged_over_directions_N_per_m": -0.2, "outer_atoms_move_out_from_slab_middle_A": {"Zn": -0.35}}, "structure": {"cell": {"a": 13.311, "b": 7.748, "c": 6.253}, "sites": [["Tm", "4a", 0, 0, 0], ["Tm", "4c", 0.2345, 0.25, 0.4962], ["Zn", "4c", 0.4084, 0.25, 0.912], ["S", "4c", 0.0707, 0.25, 0.7442], ["S", "4c", 0.4099, 0.25, 0.2761], ["S", "8d", 0.1681, 0.5121, 0.2436]], "relaxed_in": "r²SCAN", "starting_structure": "a measured one from the Crystallography Open Database", "slab": {"atoms": 84, "thickness_A": 18.8, "surface_cell": {"a": 7.75, "b": 13.31, "gamma": 90.0}}}, "ground_state": {"method": "r²SCAN", "program": "our DFT code", "energy_above_hull_meV_per_atom": 10, "magnetic_order_without_4f_moments": "none"}, "notes_on_the_results": {"notes": ["The remaining notes are on the crystal's structure and ground state.", "Learned potentials relaxed some other structures of this formula and put them higher, and DFT didn't calculate them, so one may still be lower."]}, "run_times": {"this_property": ["The learned potential PET-OMat, first guess at the structure, which DFT may not use (28 atoms): 9 s on 4 vCPUs (AMD EPYC).", "The learned potential PET-OMat, screening and relaxations of candidate slabs, 4 runs (at most 128 atoms): from 83 s (1 face) to 7.0 min (13 faces) on 16 vCPUs (AMD EPYC), summing to 12 min.", "Our DFT code, r²SCAN relaxation in a fixed cell, 6 runs (cell with vacuum): from 26 s (28 atoms, 9 k-points, 5 steps) to 3.0 min (84 atoms, 6 k-points, 5 steps) on 16 vCPUs (Intel Xeon), summing to 8.1 min.", "Our DFT code, r²SCAN single point, 5 runs (cell with vacuum): from 29 s (56 atoms, 12 k-points) to 57 s (84 atoms, 8 k-points) on 16 vCPUs (Intel Xeon), summing to 3.7 min.", "Our DFT code, r²SCAN single point, 7 runs: from 32 s (28 atoms, 4 k-points, cell with vacuum) to 73 s (28 atoms, 12 k-points, cell with vacuum) on 4 vCPUs (Intel Xeon), summing to 6.4 min.", "Our DFT code, r²SCAN single point with band energies, 3 runs (cell with vacuum): from 83 s (56 atoms, 12 k-points, bands at 16 k-points) to 3.5 min (84 atoms, 8 k-points, bands at 14 k-points) on 16 vCPUs (Intel Xeon), summing to 8.2 min.", "Our DFT code, r²SCAN single point with band energies (28 atoms, 18 k-points, bands at 1 k-point): 26 s on 4 vCPUs (Intel Xeon).", "Our DFT code, HSE06 single point (28 atoms, 18 k-points): 1.9 min on 32 vCPUs (Intel Xeon).", "Our DFT code, HSE06 single point, 3 runs (cell with vacuum): from 7.5 min (28 atoms, 4 k-points) to 42 min (56 atoms, 2 k-points) on 16 vCPUs (Intel Xeon), summing to 78 min.", "Together these used 31 vCPU-hours.", "These runs were for 3 cuts of its faces together."]}}